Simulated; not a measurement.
{"material": "amorphous B₀.₆Be₀.₄O₁.₃ on 4H-SiC", "family": "amorphous insulators on GaN and silicon carbide", "design": {"channel": "4H-SiC", "host": "B", "guest": "Be", "share": 0.4, "nitrogen": 0}, "what": "one cell of amorphous B₀.₆Be₀.₄O₁.₃", "formula": "Be24B36O78", "method": "Quenched from the melt with the learned potential PET-MAD, which also gave the vibrations, and relaxed with its cell in r²SCAN (our DFT code). The gap with vibrations is from one snapshot, so its difference from the gap at rest is noisy. A gap is at Γ. It passes over one filled level for every 20 anions, and up to as many empty ones that are spread over fewer than ten atoms. The optical permittivity is from r²SCAN in VASP.", "check_against_measurements": {"summary": "Barriers for holes were compared with 18 photoemission values from three groups, mostly of simple oxides on GaN. A change of insulator within one group's values was 0.63 eV off, against 1.03 eV for predicting no change, but among the metal oxides alone it was hardly better than predicting no change. Barriers for electrons failed the same check (1.6 eV off, no better than no change), and oxynitrides, the interface's own dipole and the other properties are unchecked.", "properties": {"barrier for holes": {"bar": "missed, with an error in a change of 0.63 eV, where 0.5 was allowed and predicting no change gives 1.03", "least_change_taken_as_resolved": "0.65 eV"}}, "failed": {"barrier for electrons": "an error in a change of 1.63 eV, against a bar of 0.50 and 1.60 for predicting no change"}}, "known_limit": "Against 12 measured cases on GaN and SiC, ten of this method's conduction edges were within about 0.8 eV, as often high as low. MgO's was about 3 eV too low, and that of an oxide of Al and Ti 1.5 eV too high. So a change in the barrier for electrons between insulators was no better than predicting none.", "caveats": ["By our own rule, a cell is partly crystallised if its cations' strongest Bragg peak is over half a perfect crystal's. Glassy ones have 0.15 to 0.4 of it, and some lie between.", "The hybrid's gaps of these glasses can miss those of real films by about 2 eV either way. Silica's is 9.9 eV against a measured 8.9 (Afanas'ev and Stesmans, 2000), and MgO's barriers on GaN are 2.3 eV for holes and 0.1 for electrons, against a measured 1.2 and 2.8 (Supardan and colleagues, 2019)."], "quench_ps": 14.7, "partly_crystallised": false, "density_g_cm3": 1.748, "optical_permittivity_zz": 2.103, "gap_ev": {"r2scan": 5.796, "hse06": 6.857, "dielectric_dependent_pbe0": 9.854, "dielectric_dependent_pbe0_with_vibrations": 9.479}, "cations": {"B": {"anions_around": 3.056, "median_bond_angstrom": 1.377}, "Be": {"anions_around": 3.625, "median_bond_angstrom": 1.605}}, "largest_force_left_ev_angstrom": 0.032, "structure_from_learned_potential": {"lattice_angstrom": [[12.115, 0.0, 0.0], [0.0, 12.115, 0.0], [0.0, 0.0, 12.115]], "sites_fractional": [["O", 0.3219, 0.9468, 0.5444], ["B", 0.5897, 0.6168, 0.8057], ["B", 0.5712, 0.3198, 0.6461], ["B", 0.2901, 0.699, 0.3926], ["O", 0.7612, 0.7652, 0.005], ["O", 0.8891, 0.11, 0.2587], ["B", 0.2886, 0.296, 0.3772], ["B", 0.8908, 0.238, 0.483], ["O", 0.9505, 0.4625, 0.8934], ["Be", 0.9997, 0.8592, 0.1933], ["O", 0.3513, 0.6351, 0.1718], ["O", 0.602, 0.5596, 0.7114], ["Be", 0.8482, 0.1613, 0.1422], ["B", 0.5509, 0.5253, 0.6161], ["O", 0.4812, 0.6379, 0.85], ["B", 0.99, 0.9235, 0.9992], ["O", 0.6292, 0.8677, 0.1529], ["Be", 0.3654, 0.8732, 0.0181], ["O", 0.3723, 0.4705, 0.8183], ["B", 0.6771, 0.7457, 0.9313], ["O", 0.9325, 0.6247, 0.019], ["O", 0.1196, 0.3722, 0.1221], ["O", 0.4251, 0.4656, 0.2405], ["B", 0.4683, 0.0749, 0.0746], ["O", 0.5036, 0.604, 0.5472], ["Be", 0.3771, 0.5972, 0.5121], ["O", 0.8307, 0.287, 0.813], ["B", 0.7146, 0.4758, 0.3126], ["Be", 0.0914, 0.3067, 0.4479], ["B", 0.5332, 0.436, 0.2465], ["Be", 0.9308, 0.2255, 0.2904], ["B", 0.681, 0.3119, 0.2051], ["O", 0.6062, 0.5067, 0.2957], ["O", 0.0168, 0.42, 0.5713], ["O", 0.5896, 0.8126, 0.9268], ["O", 0.6751, 0.0736, 0.5378], ["O", 0.9769, 0.8368, 0.0698], ["O", 0.3112, 0.5032, 0.5623], ["O", 0.915, 0.5883, 0.5699], ["Be", 0.6257, 0.1545, 0.6223], ["B", 0.3169, 0.0263, 0.6173], ["O", 0.3059, 0.2794, 0.1228], ["O", 0.7274, 0.998, 0.8627], ["Be", 0.3919, 0.2293, 0.5711], ["Be", 0.6954, 0.1329, 0.0585], ["Be", 0.8926, 0.7697, 0.2938], ["O", 0.4056, 0.7466, 0.0238], ["B", 0.3807, 0.9109, 0.7742], ["B", 0.0453, 0.285, 0.1283], ["O", 0.9089, 0.2548, 0.5936], ["O", 0.0286, 0.3137, 0.7423], ["Be", 0.4728, 0.7674, 0.9112], ["B", 0.9296, 0.4877, 0.607], ["O", 0.9276, 0.9436, 0.9125], ["O", 0.3925, 0.8762, 0.8769], ["O", 0.1692, 0.1773, 0.7557], ["B", 0.8653, 0.0093, 0.3103], ["B", 0.3756, 0.5663, 0.2549], ["B", 0.0803, 0.2302, 0.8047], ["O", 0.1125, 0.2577, 0.567], ["B", 0.7509, 0.0884, 0.4623], ["Be", 0.1023, 0.1291, 0.9833], ["B", 0.0232, 0.3135, 0.6212], ["O", 0.6872, 0.1861, 0.9052], ["B", 0.9399, 0.5449, 0.9548], ["O", 0.3024, 0.1356, 0.5895], ["O", 0.5698, 0.3379, 0.2019], ["O", 0.5143, 0.8164, 0.5307], ["B", 0.1053, 0.7248, 0.3435], ["O", 0.7505, 0.3758, 0.2691], ["O", 0.8662, 0.7116, 0.405], ["B", 0.77, 0.6487, 0.4066], ["O", 0.8614, 0.4378, 0.6864], ["O", 0.0306, 0.7611, 0.2662], ["B", 0.1976, 0.2879, 0.1145], ["B", 0.3641, 0.2128, 0.1993], ["O", 0.5137, 0.2244, 0.5982], ["B", 0.3192, 0.3971, 0.5653], ["B", 0.7344, 0.2879, 0.8659], ["O", 0.9433, 0.2722, 0.1664], ["O", 0.9709, 0.2671, 0.4046], ["O", 0.6752, 0.6893, 0.4395], ["Be", 0.8271, 0.0062, 0.9464], ["O", 0.4281, 0.1291, 0.1693], ["O", 0.499, 0.3026, 0.9531], ["O", 0.7246, 0.2267, 0.1463], ["O", 0.3271, 0.0086, 0.7383], ["B", 0.4257, 0.2175, 0.9283], ["O", 0.0449, 0.2093, 0.9061], ["B", 0.5601, 0.3405, 0.8664], ["O", 0.1219, 0.1961, 0.1046], ["O", 0.0739, 0.0008, 0.0294], ["O", 0.3535, 0.2351, 0.3085], ["O", 0.8142, 0.0815, 0.0475], ["Be", 0.8794, 0.7338, 0.0666], ["B", 0.6768, 0.0959, 0.8371], ["O", 0.6245, 0.8591, 0.6923], ["O", 0.6187, 0.0829, 0.7422], ["Be", 0.6613, 0.9555, 0.7552], ["Be", 0.9204, 0.3855, 0.7954], ["Be", 0.2129, 0.2194, 0.6403], ["O", 0.9147, 0.9169, 0.2726], ["O", 0.1821, 0.3191, 0.3623], ["O", 0.4366, 0.1159, 0.9715], ["Be", 0.7264, 0.7951, 0.1295], ["Be", 0.8044, 0.3171, 0.6741], ["O", 0.3451, 0.323, 0.4759], ["O", 0.2174, 0.0731, 0.9391], ["O", 0.7855, 0.5405, 0.367], ["O", 0.3228, 0.7225, 0.4981], ["O", 0.348, 0.2326, 0.848], ["O", 0.2169, 0.7496, 0.3267], ["Be", 0.3763, 0.3494, 0.7751], ["O", 0.55, 0.419, 0.585], ["Be", 0.3762, 0.8325, 0.5479], ["Be", 0.2675, 0.1244, 0.8296], ["O", 0.6795, 0.6521, 0.8627], ["B", 0.1888, 0.9814, 0.0009], ["B", 0.5682, 0.9428, 0.1062], ["O", 0.6832, 0.2793, 0.6532], ["O", 0.7948, 0.0045, 0.3978], ["O", 0.0767, 0.6659, 0.4317], ["Be", 0.5715, 0.7047, 0.4977], ["O", 0.5944, 0.056, 0.0832], ["O", 0.3497, 0.6023, 0.3612], ["B", 0.531, 0.8427, 0.6393], ["O", 0.8243, 0.7423, 0.1884], ["B", 0.3759, 0.6465, 0.0617], ["O", 0.4537, 0.9502, 0.0848], ["B", 0.4031, 0.5499, 0.8838], ["O", 0.6675, 0.3768, 0.8832], ["O", 0.3148, 0.3266, 0.6576], ["O", 0.243, 0.8973, 0.0377], ["O", 0.7968, 0.1947, 0.4432], ["O", 0.5173, 0.3337, 0.7623], ["O", 0.3698, 0.5574, 0.9925], ["O", 0.4244, 0.8436, 0.6897], ["Be", 0.9607, 0.6525, 0.474]]}, "structure_after_r2scan": {"lattice_angstrom": [[12.053, -0.073, -0.095], [-0.073, 11.943, -0.23], [-0.095, -0.23, 12.234]], "sites_fractional": [["O", 0.3181, 0.9359, 0.5401], ["B", 0.5982, 0.6139, 0.8117], ["B", 0.565, 0.3101, 0.648], ["B", 0.2885, 0.686, 0.3919], ["O", 0.7666, 0.7614, 0.0216], ["O", 0.8474, 0.1445, 0.2496], ["B", 0.2874, 0.2805, 0.3718], ["B", 0.8787, 0.2533, 0.4804], ["O", 0.9531, 0.4526, 0.91], ["Be", 0.9885, 0.8656, 0.2143], ["O", 0.3451, 0.6498, 0.1578], ["O", 0.6092, 0.5469, 0.7218], ["Be", 0.8512, 0.1739, 0.1248], ["B", 0.5466, 0.516, 0.6312], ["O", 0.4891, 0.6424, 0.8492], ["B", 0.9941, 0.9087, 0.0121], ["O", 0.6404, 0.8865, 0.1563], ["Be", 0.3748, 0.884, 0.0132], ["O", 0.3769, 0.4745, 0.8064], ["B", 0.6867, 0.7468, 0.9408], ["O", 0.9289, 0.6102, 0.0474], ["O", 0.1308, 0.3773, 0.147], ["O", 0.4477, 0.4925, 0.2082], ["B", 0.4802, 0.0852, 0.0656], ["O", 0.4923, 0.5997, 0.575], ["Be", 0.3665, 0.5946, 0.5427], ["O", 0.8283, 0.2827, 0.8111], ["B", 0.7192, 0.4481, 0.333], ["Be", 0.0844, 0.2794, 0.4369], ["B", 0.5471, 0.4479, 0.2308], ["Be", 0.8844, 0.2679, 0.2845], ["B", 0.6894, 0.3185, 0.1774], ["O", 0.6157, 0.4896, 0.3133], ["O", 0.015, 0.4381, 0.5939], ["O", 0.6043, 0.8196, 0.9296], ["O", 0.6769, 0.0662, 0.5284], ["O", 0.9853, 0.8283, 0.0886], ["O", 0.2952, 0.4937, 0.5545], ["O", 0.9097, 0.6046, 0.6021], ["Be", 0.6236, 0.1455, 0.614], ["B", 0.3102, 0.018, 0.6135], ["O", 0.3061, 0.2703, 0.1134], ["O", 0.7512, 0.9977, 0.8381], ["Be", 0.3843, 0.2185, 0.5698], ["Be", 0.7063, 0.1393, 0.027], ["Be", 0.8912, 0.7366, 0.3109], ["O", 0.4166, 0.7572, 0.0184], ["B", 0.3852, 0.9117, 0.7694], ["B", 0.0462, 0.2964, 0.1327], ["O", 0.9025, 0.2692, 0.5899], ["O", 0.0248, 0.3124, 0.7426], ["Be", 0.4851, 0.7755, 0.9087], ["B", 0.9264, 0.5005, 0.6323], ["O", 0.9283, 0.9137, 0.9248], ["O", 0.4051, 0.8826, 0.871], ["O", 0.1611, 0.1711, 0.747], ["B", 0.868, 0.0428, 0.298], ["B", 0.3816, 0.5822, 0.2358], ["B", 0.0697, 0.2205, 0.7961], ["O", 0.104, 0.2643, 0.5626], ["B", 0.7513, 0.0947, 0.4565], ["Be", 0.092, 0.1236, 0.9732], ["B", 0.0184, 0.3248, 0.6222], ["O", 0.6838, 0.1798, 0.8932], ["B", 0.9389, 0.5334, 0.9764], ["O", 0.2905, 0.1265, 0.585], ["O", 0.5857, 0.3611, 0.1658], ["O", 0.5136, 0.8048, 0.5268], ["B", 0.096, 0.74, 0.3763], ["O", 0.7575, 0.3554, 0.269], ["O", 0.8618, 0.6818, 0.4172], ["B", 0.771, 0.6136, 0.4392], ["O", 0.8565, 0.4442, 0.7036], ["O", 0.0162, 0.7754, 0.3015], ["B", 0.1982, 0.2889, 0.1149], ["B", 0.3762, 0.2216, 0.19], ["O", 0.5075, 0.2115, 0.5965], ["B", 0.31, 0.3869, 0.5624], ["B", 0.7319, 0.2851, 0.8618], ["O", 0.9421, 0.2885, 0.1615], ["O", 0.9551, 0.2808, 0.4001], ["O", 0.6776, 0.6519, 0.4771], ["Be", 0.8419, 0.0014, 0.9342], ["O", 0.455, 0.1499, 0.1611], ["O", 0.4941, 0.3063, 0.9511], ["O", 0.7335, 0.2471, 0.1045], ["O", 0.3244, 0.0046, 0.7331], ["B", 0.4193, 0.2192, 0.9253], ["O", 0.0283, 0.1897, 0.89], ["B", 0.5568, 0.3374, 0.8659], ["O", 0.1131, 0.2081, 0.0849], ["O", 0.0761, 0.9955, 0.0282], ["O", 0.366, 0.2505, 0.2982], ["O", 0.8272, 0.0883, 0.0277], ["Be", 0.8837, 0.7303, 0.0827], ["B", 0.6862, 0.0888, 0.8205], ["O", 0.6292, 0.8428, 0.6875], ["O", 0.6231, 0.0701, 0.7292], ["Be", 0.6766, 0.9464, 0.7372], ["Be", 0.9195, 0.382, 0.8031], ["Be", 0.203, 0.2154, 0.6352], ["O", 0.9409, 0.9739, 0.2526], ["O", 0.1778, 0.2771, 0.356], ["O", 0.4326, 0.1173, 0.9665], ["Be", 0.7332, 0.8068, 0.1406], ["Be", 0.7997, 0.3209, 0.6763], ["O", 0.3362, 0.3096, 0.4754], ["O", 0.2098, 0.0724, 0.9303], ["O", 0.7883, 0.4994, 0.4057], ["O", 0.3192, 0.7086, 0.5003], ["O", 0.34, 0.2332, 0.846], ["O", 0.2044, 0.7344, 0.3385], ["Be", 0.3727, 0.347, 0.772], ["O", 0.539, 0.4104, 0.5916], ["Be", 0.3758, 0.8238, 0.5454], ["Be", 0.2593, 0.1226, 0.8235], ["O", 0.6878, 0.6501, 0.8719], ["B", 0.1897, 0.9821, 0.9953], ["B", 0.5797, 0.9551, 0.1008], ["O", 0.6786, 0.2748, 0.6536], ["O", 0.8109, 0.0198, 0.3922], ["O", 0.0697, 0.7051, 0.4744], ["Be", 0.568, 0.6862, 0.513], ["O", 0.6066, 0.0636, 0.0629], ["O", 0.3554, 0.6047, 0.3431], ["B", 0.5329, 0.8339, 0.6353], ["O", 0.8273, 0.7517, 0.2056], ["B", 0.3741, 0.6594, 0.0505], ["O", 0.4631, 0.9611, 0.084], ["B", 0.404, 0.5571, 0.8749], ["O", 0.6655, 0.3739, 0.8827], ["O", 0.3099, 0.3212, 0.6552], ["O", 0.2518, 0.9028, 0.0298], ["O", 0.7797, 0.2102, 0.4469], ["O", 0.513, 0.3233, 0.7625], ["O", 0.3603, 0.5703, 0.9776], ["O", 0.4271, 0.8416, 0.6845], ["Be", 0.957, 0.6662, 0.5084]]}, "run_times": ["r²SCAN and HSE06 on the channel's crystal in our DFT code (8 atoms): 8 s on 16 vCPUs (Intel Xeon).", "melt, quench and vibrations of the glass with PET-MAD, 6 runs (138 atoms): 2,445 to 4,229 s each on 4 vCPUs (AMD EPYC).", "r²SCAN relaxation of the glass in our DFT code, 6 runs (138 atoms): 174 to 626 s each on 16 vCPUs (Intel Xeon).", "levels of the glass in our DFT code, once with HSE06 and twice with dielectric-dependent PBE0, 6 runs (138 atoms): 273 to 420 s each on 16 vCPUs (Intel Xeon).", "melt and quench of the insulator on the channel with PET-MAD, 10 runs (311 atoms): 763 to 2,041 s each on 16 vCPUs (AMD EPYC, Intel Xeon).", "r²SCAN relaxation of the stack in our DFT code, 10 runs (407 atoms): 198 to 306 s each on 16 vCPUs (Intel Xeon)."]}